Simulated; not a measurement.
{"formula": "YSc2Ir", "space_group": "Cmcm", "property": "plasma frequency and Fermi velocity", "method": {"name": "r²SCAN", "program": "The DFT code and BoltzTraP2 26.3.1", "known_error": "In our tests on 28 metals, its plasma frequencies missed the measured ones by 13% in the median and were mostly too high, most of all in the magnets Fe and FeSn, at 1.7 and 2.6 times the measured."}, "notes": ["BoltzTraP2 interpolated the bands from 484 irreducible k-points. The sums over the Fermi surface are at 300 K, without spin–orbit coupling. The plasma frequency is Drude's, unscreened. All electrons are taken to have one mean free path λ, which isn't calculated. Correlations that make electrons heavier are left out.", "These are the figures of the magnetic order that is given, and can change much with that order."], "caution": "The crystal's structure or ground state is in some doubt; see the notes after the results.", "values": {"plasma_frequency_eV": 2.19, "rms_fermi_velocity_1e5_m_per_s": 1.92, "resistivity_times_mean_free_path_1e-16_ohm_m2": 21.8, "lowest_plasma_frequency_eV": 1.96, "highest_plasma_frequency_eV": 2.42, "resistivity_times_mean_free_path_along_best_axis_1e-16_ohm_m2": 17.9, "resistivity_times_mean_free_path_along_worst_axis_1e-16_ohm_m2": 28.2, "spin_polarisation_of_current_percent": 7}, "structure": {"cell": {"a": 3.823, "b": 11.601, "c": 8.373}, "sites": [["Y", "4c", 0, 0.0625, 0.25], ["Sc", "8f", 0, 0.3518, 0.0632], ["Ir", "4c", 0, 0.7563, 0.25]], "relaxed_in": "r²SCAN", "starting_structure": "a calculated one from the Alexandria database"}, "ground_state": {"method": "r²SCAN", "program": "dft", "energy_above_hull_meV_per_atom": 61, "magnetic_order": "ferromagnetic", "kind_of_order_is_decided_in_this_method": false}, "notes_on_the_results": {"notes": ["The plasma frequency is 2.42 eV along a, 2.16 along c and 1.96 along b, with a root mean square of 2.19.", "The resistivity times λ is 17.9 × 10⁻¹⁶ Ω m² along a, 21.7 along c and 28.2 along b, with a harmonic mean of 21.8.", "The mean plasma frequency is 1.60 eV for the majority spin and 1.49 eV for the minority spin, which add in squares. In these sums the two spins have 0.62 and 0.53 states per eV and atom, with root-mean-square velocities of 1.91 and 1.93 × 10⁵ m/s. With one relaxation time, the current's spin polarisation is 7%, in favour of the majority spin.", "The remaining notes are on the crystal's structure and ground state.", "The magnetic order is undecided, since a rougher run with opposed spins, which are slight within the atomic spheres, ended near or below parallel spins and wasn't followed up. DFT often gives a metal weak moments that the real one lacks, so this one's may not be real."]}, "run_times": {"this_property": ["r²SCAN single point with band energies, 5 runs (8 atoms, 432 k-points, spin-polarised): from 19 s (bands at 320 k-points) to 42 s (bands at 201 k-points) on 16 vCPUs, summing to 2.5 min.", "BoltzTraP2, band interpolation and Boltzmann transport, 3 runs (8 atoms, 17 bands): from 5 s (83 irreducible k-points) to 8 s (201 irreducible k-points) on 4 vCPUs (AMD EPYC), summing to 20 s.", "Together these used 41 vCPU-minutes."]}}